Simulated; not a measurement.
{"property": "core-level binding energies and their shifts (XPS)", "surface": "bare Cu(100)", "species": "ZrCl4 (zirconium tetrachloride), adsorbed whole. Its Zr is bonded to 5 Cu of the surface; 4 of its Cl are each bonded to 1 Cu of the surface.", "structure_from": "r²SCAN+rVV10 in our DFT code relaxed it, after a search with a learned potential. It's the lowest structure found in which the adsorbate stays whole, and its reactions, which may lead lower, weren't searched for. In that functional it lies at -1.91 eV from the clean slab and the free adsorbate.", "series": ["Core levels after adsorption of compounds of Zr on bare Cu(100), changing the ligands", "Core levels after adsorption of the compounds MCl4 on bare Cu(100), changing the central atom M", "Core levels after adsorption of ZrCl4 on bare Cu, changing the face"], "slab": "The slab was cut from the bulk crystal, with 4 atomic layers. The lowest 2 are held at the bulk's places. Here its cell has 64 Cu, Zr and 4 Cl in all, on 1.01 nm², which makes 0.99 of the added species per nm².", "definition": "A binding energy is the energy that takes one electron out of that atom's core shell, with the other electrons relaxed and the nuclei held, as in the main line of an X-ray photoelectron spectrum (XPS). It counts from the Fermi level. For a shift from a gas, the clean face's work function is added. A shift is this line less the other, so that a positive one is a higher binding energy. Its initial-state part is the change in the depth of the shell's Kohn–Sham level without a hole, and its final-state part is the rest, which is negative where the hole is better screened. Satellites, multiplets and vibrations are left out.", "method": "Plane-wave PAW DFT in VASP 6.6.1, in r²SCAN, RPBE and PBEsol, all on that one structure, with a cutoff of 450 eV, real-space projectors, Gaussian smearing of 0.15 eV, a shifted 4×4 mesh, and the Coulomb kernel cut off across the vacuum. The PAW files are Cu, Zr_sv and Cl_GW. Each energy is the difference of two self-consistent total energies, with and without the hole (ΔSCF). The hole is spherical and has no spin, and the rest of the core is frozen. The runs have no spin. The electron goes to the Fermi level. Our own classical correction, for a charge and its mirror image with the calculated dipole, takes out the repulsion of the hole's periodic images. Charges are Bader's, from critic2, and count the hole's own. They're only a rough guide to a shift, since a hole makes its atom's basin swell, and the border between two atoms of one element moves easily. So a species' gain of Bader electrons overstates what the hole draws from the slab, most of all where its atom is bonded to the surface. A bond here is a distance within about 0.4 Å of the sum of two covalent radii.", "scale": "The calculation gives only differences, so each functional is made to match one measured line of each element, which no shift depends on: Zr 3d5/2 at 178.8 eV from the Fermi level in zirconium (as given by the X-Ray Data Booklet); Cl 2p3/2 at 207.39 eV in HCl gas (as given by Beach, 1985); Cu 2p3/2 at 932.7 eV from the Fermi level in copper (as given by the X-Ray Data Booklet).", "known_errors": "Our lab check was on faces of metals, clean and with atoms or small molecules. r²SCAN missed 19 measured shifts of the substrate's own top atoms by 0.07 eV on average, or 20% of their mean size (RPBE by 0.06 eV and PBEsol by 0.06 eV), and by 0.1 at most, and had the right sign in 15 of the 15 of 0.2 eV or more. It missed 34 binding energies by 0.20 eV on average, or 0.05% (RPBE by 0.26 eV and PBEsol by 0.27 eV), and by 0.7 at most. In a change of those from one species or surface to another it missed by 0.29 eV, or 23% of the changes' mean size. That met our own marks. It had no case like this one, with such a species on this sort of substrate, so these values' errors may be larger. A transition metal's own line in a compound is less sure: r²SCAN missed 6 measured shifts of Ti, Cr, Fe and Co between gases by 0.45 eV on average, or 18% (HSE06 by 0.30 eV). The scale of Zr is set in a metallic crystal, and carries over to other materials less well. On such scales r²SCAN's binding energies of gases were off from measurements by -0.1 to +0.1 eV for Sn, -1.2 to -0.3 eV for Ti, -1.1 to -0.3 eV for Cr, +0.3 to +0.4 eV for Fe and +0.2 to +0.9 eV for Co (at most 0.3%), and no other element was tested. A distance between such a line and another element's has that error too, and shifts between like compounds should be surer. On the molecules by which we chose the PAW files, r²SCAN's shifts differed on average from those of all-electron PySCF, whose whole core relaxes, by 0.05 eV for Zr (2%; 4 molecules; 0.05 eV in the final-state part alone), 0.09 eV for Cl (3%; 7 molecules; 0.03 eV in the final-state part alone) and 0.09 eV for Cu (16%; 3 molecules; 0.10 eV in the final-state part alone). In tests on Al, Cu or Ru, a line moved by 0.02 eV on average and 0.07 at most with the holes twice as far apart, at the same coverage (6 holes, in PBEsol); by 0.01 eV on average and 0.02 at most with a finer k-mesh (6 holes, in PBEsol); by 0.04 eV on average and 0.14 at most with a cutoff of 600 eV and exact projectors (6 holes, in r²SCAN). At the top of a tall species the holes' distance moved one by 0.11 eV. No thicker slab of a metal was tested. No shift of a surface species from a free molecule was checked against measurements, and such a one also has the error of the face's vacuum level. The lines are for this coverage, and include the field of the species in the other cells. In three PBEsol tests outside metals, a quarter of the coverage moved a line by 0.14 to 0.37 eV, or 14 to 27% of the species' change to the vacuum level. A line also depends on its structure: bonds 0.02 Å shorter moved one molecule's Hf 4f by 0.22 eV.", "substrate": {"about": "Its own lines are of a hole in a supercell of 64 atoms of the bulk crystal, at the slab's calculated lattice. The scales' crystals have lattices of their own, so even a pure metal's line can differ a little from the one that sets its scale.", "binding_energy_eV": {"Cu 2p3/2": {"r²SCAN": 932.8, "RPBE": 932.81, "PBEsol": 932.81}}, "clean_face's_work_function_eV": {"r²SCAN": 4.59, "RPBE": 4.37, "PBEsol": 4.68}, "work_function_with_the_species_in_r²SCAN_eV": 4.81}, "lines": [{"line": "Zr 3d5/2", "atom": "Zr1", "which_is": "Zr in ZrCl4, bonded to 4 Cl, and to 5 Cu of the surface", "atoms_like_it_with_itself": 1, "bond_lengths_ang": {"Cl": [2.48, 2.48, 2.48, 2.48], "surface Cu": [2.42, 3.21, 3.21, 3.21, 3.21]}, "height_over_the_clean_face's_outermost_heavy_atom_ang": 2.1, "binding_energy_eV": {"r²SCAN": 180.55, "RPBE": 180.41, "PBEsol": 180.36}, "shifts": [{"from": "free ZrCl4's Zr bonded to 4 Cl", "eV": {"r²SCAN": -4.21, "RPBE": -4.21, "PBEsol": -3.91}, "initial-state_part_in_r²SCAN_eV": -0.78, "final-state_part_in_r²SCAN_eV": -3.43}], "in_r²SCAN": {"bader_charge_without_and_with_the_hole_e": [2.05, 1.67], "species'_gain_of_bader_electrons_with_the_hole": 1.21, "correction_for_the_hole's_images_already_included_eV": 0.0}}, {"line": "Cl 2p3/2", "atom": "Cl2", "which_is": "Cl in ZrCl4, bonded to Zr, and to Cu of the surface", "atoms_like_it_with_itself": 4, "bond_lengths_ang": {"Zr": [2.48], "surface Cu": [2.39]}, "height_over_the_clean_face's_outermost_heavy_atom_ang": 2.5, "binding_energy_eV": {"r²SCAN": 198.63, "RPBE": 198.64, "PBEsol": 198.64}, "shifts": [{"from": "free ZrCl4's Cl bonded to Zr", "eV": {"r²SCAN": -2.78, "RPBE": -2.88, "PBEsol": -2.69}, "initial-state_part_in_r²SCAN_eV": -0.36, "final-state_part_in_r²SCAN_eV": -2.42}], "in_r²SCAN": {"bader_charge_without_and_with_the_hole_e": [-0.64, -0.04], "species'_gain_of_bader_electrons_with_the_hole": 0.62, "correction_for_the_hole's_images_already_included_eV": -0.02}}, {"line": "Cu 2p3/2", "atom": "Cu3", "which_is": "surface Cu bonded to 8 Cu, and to Cl and Zr of the species", "atoms_like_it_with_itself": 4, "bond_lengths_ang": {"Cu": "2.52 to 2.58", "species Cl": [2.39], "species Zr": [3.21]}, "height_over_the_clean_face's_outermost_heavy_atom_ang": 0.1, "binding_energy_eV": {"r²SCAN": 932.51, "RPBE": 932.51, "PBEsol": 932.51}, "shifts": [{"from": "the substrate's own line", "eV": {"r²SCAN": -0.29, "RPBE": -0.3, "PBEsol": -0.3}, "initial-state_part_in_r²SCAN_eV": -0.44, "final-state_part_in_r²SCAN_eV": 0.15}], "in_r²SCAN": {"bader_charge_without_and_with_the_hole_e": [0.14, 0.63], "correction_for_the_hole's_images_already_included_eV": 0.0}}, {"line": "Cu 2p3/2", "atom": "Cu4", "which_is": "surface Cu bonded to 8 Cu, and to Zr of the species", "atoms_like_it_with_itself": 1, "bond_lengths_ang": {"Cu": "2.36 to 2.52", "species Zr": [2.42]}, "height_over_the_clean_face's_outermost_heavy_atom_ang": -0.3, "binding_energy_eV": {"r²SCAN": 933.27, "RPBE": 933.25, "PBEsol": 933.24}, "shifts": [{"from": "the substrate's own line", "eV": {"r²SCAN": 0.46, "RPBE": 0.44, "PBEsol": 0.43}, "initial-state_part_in_r²SCAN_eV": 0.71, "final-state_part_in_r²SCAN_eV": -0.25}], "in_r²SCAN": {"bader_charge_without_and_with_the_hole_e": [-0.4, 0.04], "correction_for_the_hole's_images_already_included_eV": 0.0}}], "agreement_of_the_functionals": {"shifts_whose_sign_they_agree_on": 4, "shifts_whose_sign_they_disagree_on": 0, "their_mean_span": "0.13 eV, or 7% of the shifts' mean size"}, "clean_face's_top_atoms'_binding_energies_in_r²SCAN_eV": ["Cu bonded to 8 Cu, 0.0 Å deep: 932.43", "Cu bonded to 12 Cu, 1.7 Å deep: 932.76"], "structure": {"about": "In Å, with z along the outward normal. The atoms with lines are numbered, and the rest of the species and the slab's nearest atoms follow.", "cell_ang": [[10.07, 0.0, 0.0], [0.0, 10.07, 0.0], [0.0, 0.0, 18.0]], "atoms": ["Zr1 0.00 0.00 0.00", "Cl2 0.00 2.46 0.37", "Cu3 2.49 0.00 -2.02", "Cu4 0.00 0.00 -2.42", "Cl -2.46 0.00 0.37", "Cl 0.00 -2.46 0.37", "Cl 2.46 0.00 0.37", "Cu -1.30 -1.30 -3.91", "Cu -1.30 1.30 -3.91", "Cu 1.30 -1.30 -3.91", "Cu 1.30 1.30 -3.91", "Cu 0.00 2.49 -2.02", "Cu 0.00 -2.49 -2.02", "Cu -2.49 0.00 -2.02", "Cu 2.54 2.54 -2.14", "Cu 2.54 -2.55 -2.14", "Cu 5.03 0.00 -2.14", "Cu 3.77 -1.24 -3.86", "Cu 3.77 1.24 -3.86", "Cu 0.00 0.00 -5.68", "Cu 7.52 2.54 -2.14", "Cu 7.52 -2.55 -2.14", "Cu 5.03 2.52 -2.16", "Cu 5.03 -2.53 -2.16"]}, "run_times": ["the ground state of a slab in VASP, in PBEsol and then RPBE and then r²SCAN (69 atoms): 2,072 s on 16 vCPUs (AMD EPYC).", "a core hole of a slab in VASP, in PBEsol and then RPBE and then r²SCAN, 4 runs (69 atoms): 1,439 to 2,418 s each on 16 vCPUs (AMD EPYC, Intel Xeon)."]}